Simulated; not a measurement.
{"formula": "K3V5O14", "space_group": "P31m", "property": "large polarons", "method": {"name": "r²SCAN, by Fröhlich's model and Feynman's solution of it, from the band masses, the Born charges and the vibrations at Γ", "program": "dft", "known_error": "In our tests on six simple semiconductors and halides, the electrons' coupling lay within 20% of the value that follows from measurements in five (listed by Devreese, arXiv:cond-mat/0004497) and was half of it in CuCl (whose measured phonon we took from memory), and holes, edges of d or f bands and compounds of Pb, Bi or Po weren't tested."}, "notes": ["Masses are in electron masses, at the polar phonons' energy from each band edge, and α is the Fröhlich coupling. The model leaves out short-range forces, which can trap a carrier whatever its α.", "Here k is in the reciprocal vectors of the cell that is given.", "The remaining notes are on the crystal's structure and ground state.", "In our tests on thirteen oxides of pentavalent V, the gap in r²SCAN was from 13% narrower than the measured one to 30% wider, and more often wider."], "structure": {"cell": {"a": 8.645, "c": 5.063}, "sites": [["K", "3c", 0.3909, 0, 0], ["V", "2b", "1/3", "2/3", 0.4677], ["V", "3c", 0.7712, 0, 0.4791], ["O", "2b", "1/3", "2/3", 0.7893], ["O", "3c", 0.1685, 0, 0.4097], ["O", "3c", 0.7512, 0, 0.7929], ["O", "6d", 0.1684, 0.7071, 0.3498]], "relaxed_in": "r²SCAN", "starting_structure": "a measured one from the Crystallography Open Database"}, "values": {"electron_frohlich_coupling": 4.68, "electron_polaron_binding_meV": 305, "electron_polaron_mass_m_e": null, "hole_frohlich_coupling": null, "hole_polaron_binding_meV": null, "hole_polaron_mass_m_e": null, "mean_longitudinal_polar_phonon_meV": 66}, "ground_state": {"method": "r²SCAN", "program": "dft", "energy_above_hull_meV_per_atom": 0, "magnetic_order": "none"}, "notes_on_the_results": {"notes": ["ε∞ is 4.10 and ε₀ is 17.7, and 1/ε∞ − 1/ε₀, as a mean over directions, is 0.184. The longitudinal polar modes that screen most lie between 29 and 115 meV. One mean stands for them only roughly.", "Electrons, at Γ: the conductivity mass is 2.1, and α uses ⟨√m⟩² = 2.5, over 2 bands. Summed over the polar modes, α is 4.68, and with a mean phonon of 61 meV the length √(ħ/2mω) is 5.0 Å. The polaron is bound by 305 meV, and its mass is 10. With the band's anisotropy, the coupling adds to the polaron's mass, to first order, as α = 5.95 would in a round band. The bands' mixing, which is left out, would make the polaron heavier. By direction and band, the masses run from about 1.2 to 31 or more, so one mass stands for them only roughly. The polaron's mass counts as no value, since at so strong a coupling it rises steeply with any error in α, and the carrier may trap itself. Many carriers would lie further from the edge than the band was followed, so the conductivity mass and the polaron's mass are rough.", "Holes, at L: the conductivity mass is 4.6, and α uses ⟨√m⟩² = 4.2. Summed over the polar modes, α is 5.96, and with a mean phonon of 62 meV the length √(ħ/2mω) is 3.8 Å. The polaron is bound by 416 meV, and its mass is 41. With the band's anisotropy, the coupling adds to the polaron's mass, to first order, as α = 7.16 would in a round band. By direction and band, the masses run from about 1.7 to 27 or more, so one mass stands for them only roughly. The polaron's binding and mass are unsure, since so strongly coupled a carrier may well trap itself and hop, which a large polaron's model doesn't describe. Many carriers would lie further from the edge than the band was followed, so the conductivity mass and the polaron's mass are rough. Another valley at a point near k = (0, 0, 0.21), 0.05 eV further from the gap, is left out. None of these numbers for the holes counts as a value, since in some directions their band turns back short of the energy at which its mass is fitted, so that the fitted masses jump from one direction to the next.", "Each band within 0.12 eV of an edge is calculated out to 0.4 Å⁻¹ from it, and interpolated smoothly between the calculated directions. The conductivity mass is from the carriers' mean squared speed in those bands, by Boltzmann's weights. Their kT is set to two fifths of the phonons' energy, so that a parabolic band's current would be carried at that energy.", "For the coupling and the range of masses, a band is taken as a parabola in each direction, which understates α and the polaron's mass where it flattens further out. Where it doesn't reach the phonons' energy, the parabola is fitted where it comes nearest to that, and is rough. In the coupling, a split-off band counts by its Boltzmann factor at 300 K, or is left out if it's over 0.04 eV away and flat in some direction. A polaron's mass is the conductivity mass times the factor that Feynman's whole solution gives for the ellipsoid that best fits its band."]}, "run_times": {"this_property": ["r²SCAN DFPT Γ-point phonons, permittivity and Born charges with their ground state (22 atoms, 48 k-points, further k-points of its own for the field's response): 2.5 min on 4 vCPUs (Intel Xeon 6975P-C).", "r²SCAN single point with band energies, 2 runs (22 atoms, 45 k-points): 13 s (bands at 56 k-points) and 20 s (bands at 98 k-points) on 16 vCPUs (AMD EPYC).", "r²SCAN single point with band energies, 3 runs (22 atoms, 45 k-points, bands at 6 k-points): 17 to 18 s each on 4 vCPUs (AMD EPYC), summing to 52 s.", "Together these used 22 vCPU-minutes."]}}